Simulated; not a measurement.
{"formula": "LaMn4Ga8", "space_group": "I4/mmm", "property": "relaxed structure and formation energy", "method": {"name": "r²SCAN", "program": "dft", "known_error": "On magnetic metals in our tests, it missed measured formation enthalpies by 0.08 eV per atom and volumes by 2% on average. Its competing phases and elements may have used any of our builds. Put on one zero, their energies agreed within 0.13 meV per atom in nine of ten, but about one magnetic run in fifty ended in another state."}, "notes": ["A learned potential took the relaxation's first steps, and DFT finished it. No distortion of lower symmetry was looked for, except any that an order of spins or orbitals brings, so the crystal may be unstable against one.", "The hull is built from a list of measured and predicted phases of these elements, in the same method. Most of those were relaxed by a learned potential and then loosely by DFT, which in a few left the potential's cell as it was.", "In our tests the cohesive energies of 22 transition metals missed by 0.4 eV per atom on average, and a compound carries its elements' errors in proportion.", "The states at the Fermi level are averaged over about 0.1 eV.", "A label such as Ga1 counts that element's sites, in the structure's order.", "Our list of phases has no other structure of this formula, so none was compared.", "A non-collinear magnetic order, of which none was calculated, may be lower.", "r²SCAN can give a metal moments that are too large, or that the real one lacks, and can choose the wrong order."], "caution": "Some of these results are doubtful; see the notes after them.", "values": {"formation_energy_eV_per_atom": -0.298, "energy_above_hull_meV_per_atom": 63, "cohesive_energy_eV_per_atom": 3.34, "band_gap_eV": 0.0, "states_at_fermi_level_per_eV_per_atom": 0.44, "unenhanced_sommerfeld_coefficient_mJ_per_K2_per_mol_of_atoms": 1.03, "density_g_per_cm3": 7.06, "volume_Å3_per_atom": 16.58, "magnetic_order": "antiferromagnetic", "kind_of_order_is_decided_in_this_method": true, "net_moment_μB_per_formula_unit": 0.0, "dimensions_of_bonding": 3, "is_polar": false, "nearest_neighbours_Å": {"Mn–Ga": 2.62, "La–Ga": 3.11}, "neighbours": {"La": "12 Ga (4 at 3.11 and 8 at 3.40 Å) and 8 Mn at 3.45 Å", "Mn": "8 Ga (4 at 2.62 and 4 at 2.75 Å), 2 Mn at 2.65 Å and 2 La at 3.45 Å [icosahedron]", "Ga1": "4 Mn at 2.75 Å, 9 Ga (5 at 2.76 to 2.83 and 4 at 3.31 Å) and 1 La at 3.11 Å", "Ga2": "4 Mn at 2.62 Å, 6 Ga (2 at 2.76, 2 at 2.83 and 2 at 3.01 Å) and 2 La at 3.40 Å [distorted icosahedron]"}, "lowest_mixture_of_other_formulas": [{"formula": "MnGa", "space_group": "P4/mmm", "share_of_atoms": 0.564, "formation_energy_eV_per_atom": -0.236, "structure_is_from": "the Materials Project"}, {"formula": "LaGa3", "space_group": "C2/m", "share_of_atoms": 0.308, "formation_energy_eV_per_atom": -0.682, "structure_is_by_analogy": true}, {"formula": "MnGa4", "space_group": "Im-3m", "share_of_atoms": 0.128, "formation_energy_eV_per_atom": -0.14, "structure_is_from": "the Materials Project"}], "energy_above_that_mixture_meV_per_atom": 63}, "structure": {"cell": {"a": 9.013, "c": 5.306}, "sites": [["La", "2a", 0, 0, 0], ["Mn", "8f", 0.25, 0.25, 0.25], ["Ga", "8i", 0.3448, 0, 0], ["Ga", "8j", 0.264, 0.5, 0]], "relaxed_in": "r²SCAN", "before_relaxation": {"source": "a calculated one from the Alexandria database", "space_group": "I4/mmm", "cell": {"a": 8.938, "c": 5.214}, "sites": [["La", "2a", 0, 0, 0], ["Mn", "8f", 0.25, 0.25, 0.25], ["Ga", "8i", 0.3393, 0, 0], ["Ga", "8j", 0.2682, 0.5, 0]]}}, "notes_on_the_results": {"notes": ["The formation energy is relative to double hcp La, antiferromagnetic δ-Mn (lower in r²SCAN than its usual form) and α-Ga.", "In its magnetic order, a distortion strains the crystal by up to 0.4% and shifts atoms by up to 0.04 Å, which is averaged out in the structure that is given."]}, "run_times": {"relaxation_and_ground_state": ["The learned potential PET-OMat, first guess at the structure, which DFT may not use (13 atoms): 7 s on 4 vCPUs (AMD EPYC).", "r²SCAN single point, 2 runs (13 atoms, spin-polarised): 11 s (45 k-points) and 21 s (256 k-points, light settings) on 4 vCPUs (AMD EPYC).", "r²SCAN single point, 16 runs (spin-polarised): from 9 s (13 atoms, 256 k-points, light settings) to 55 s (26 atoms, 192 k-points) on 16 vCPUs, summing to 6.3 min.", "r²SCAN relaxation, 6 runs (spin-polarised): from 18 s (13 atoms, 180 k-points, 5 steps) to 2.3 min (26 atoms, 120 k-points, 5 steps) on 16 vCPUs, summing to 5.1 min.", "r²SCAN single point with band energies (26 atoms, 192 k-points, bands at 155 k-points, spin-polarised): 2.8 min on 16 vCPUs (AMD EPYC).", "Together these used 3.8 vCPU-hours."]}}